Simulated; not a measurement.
{"title": "Electromigration: the electrons' wind on dissolved Ag as it jumps into a vacancy of Ta", "method": "Plane-wave PAW DFT, at 570 eV with a Fermi–Dirac smearing of 0.1 eV and no spin–orbit coupling, in a cell of 64 sites at the cold lattice. r²SCAN relaxed this named jump's ends, from shaken starts, and its path, by a nudged elastic band of five images, and searched its start and top for lower electronic states. Other routes through the crystal weren't searched here. On a spline through that band, and with no further relaxation, 11 images (half of them by symmetry) gave self-consistent Hamiltonians on 5×5×5 k-points, which the program projected on s, p and d orbitals on 2×2×2. The highest energy is that of a parabola through the top three. The wind is from our own script, and not from that program. It sets each Hamiltonian into the infinite crystal, solves for the scattered waves at the Fermi level (broadened by 0.06 eV) to all orders, fills them as a current would with one relaxation time for all, and sums their work on the atom and its yielding neighbours. Between images it interpolates the Hamiltonians by a cubic, and takes more points of that wherever the force peaks. PBEsol, RPBE and LAK take the same path, scaled to each one's own volume of the crystal, and start from the same spin state. This is a jump in the bulk, whereas atoms in a thin line mostly move along its boundaries and faces. LAK's energies aren't given.", "our tests": "From cells of 64 sites to ones of 108 or 125, r²SCAN's K changed by 1 to 11% for the own atoms of Al, Cu and Mo, by 9 µΩ·cm (over half of a value near zero) for Rh's, and by 40% for Ni in NiAl. From about 100 sites to twice as many, it changed by 7% for that jump and by 4% for one of Al in CuAl2. Twice as many images changed it by 2% or less for Mn in Cu and Nb in Al3Nb, by 3 and 12 µΩ·cm (17% and nearly all, of values near zero) for Ir in IrAl and Rh in RhSi, and by 6 to 48% for Co in Cu, Rh, Ir, W and Co2Si, whose electronic state seems to switch on the way. A band of 11 images changed it by at most 5% in five crooked jumps, and twice the broadening raised Mo's by 11%. On unrelaxed jumps in PBEsol, a rough second route through the program's own linear response gave the force at the top within about 15% in Cu and Al and 35% in Mo. The single relaxation time is untested, and matters most where electrons and holes nearly cancel.", "lab check": "This method missed its lab check. Against 14 firmly measured effective charges times resistivities, nearly all in noble or simple metals, the main method had the wrong sign in 1 (sodium, whose cold cell distorted), and erred by a factor of 1.7 on average, with a wrong sign counted as tenfold. Against 14 less certain ones it had the wrong sign in 4, and the factor was 3.3. In transition metals its sign was wrong in 3 of 4. Most measurements include the direct force, and laboratories differ severalfold. We found none for Ru, Mo, Rh, Ir, W or a compound.", "host": {"formula": "Ta", "structure": "bcc", "space group": "Im-3m (229)", "a, b and c in r²SCAN, Å": [3.305, 3.305, 3.305]}, "jump": {"sites": "from the Ta site to another", "length, Å": 2.86, "in units of a, b and c": [0.5, 0.5, 0.5]}, "result": {"about": "K is the current's work over the whole jump, divided by the jump's length, the charge e and the current density. It's negative where the atom is pushed along the electrons' flow, towards the anode, and K over the metal's resistivity is the wind's part of this jump's effective charge Z*. The field's direct force isn't in it. An element's measured Z* combines all the jumps that carry it through the crystal, and a solute's also has the flow of vacancies around it.", "the wind's coefficient K, in µΩ·cm, for a current along the jump": {"r²SCAN": 36, "PBEsol": 40, "RPBE": 37, "LAK": 15}, "K with the Fermi level 0.05 eV lower and higher, in r²SCAN": [42, 32], "direction": "The direction is uncertain, as a value lies within 20 µΩ·cm of zero or changes sign with the Fermi level. K's real sign may be the opposite, since this method often had the wrong sign against the few, uncertain measurements in transition metals.", "the size of its mean force at 10 MA/cm², in r²SCAN, eV/µm": 0.036, "the highest energy over the start, with no current, eV": {"r²SCAN": 0.97, "PBEsol": 0.94, "RPBE": 0.81}, "rates": {"about": "The common logarithm of (kT/h) exp(−E/kT), per second, for this jump once the vacancy is there, with the highest energy as E. The prefactor is assumed, so it may be a power of ten or two off. In our tests, larger cells changed such barriers by up to 7%, or by up to about 2.5 powers of ten at 105 °C.", "105 °C": {"r²SCAN": -0.0, "PBEsol": 0.4, "RPBE": 2.1}, "400 °C": {"r²SCAN": 5.9, "PBEsol": 6.1, "RPBE": 7.1}}}, "along the path, in r²SCAN": {"the atom's progress along the jump at each image, Å": [0.0, 0.26, 0.54, 0.83, 1.13, 1.43, 1.74, 2.04, 2.33, 2.6, 2.86], "energy at each image, eV": [0.0, 0.13, 0.41, 0.7, 0.9, 0.97, 0.9, 0.7, 0.41, 0.13, 0.0], "K in each stretch between images, µΩ·cm": [4, 17, 44, 56, 56, 56, 56, 43, 17, 4], "its nearest atoms in r²SCAN, Å": {"at the start": ["3 Ta at 2.90", "3 Ta at 2.91", "1 Ta at 2.97", "1 Ta at 3.23", "2 Ta at 3.24", "3 Ta at 3.33"], "at the top": ["6 Ta at 2.82"]}, "the whole defect's resistivity, µΩ·cm per at.%": {"by our script, with Ziman's formula, along the jump": {"at the start": 9.4, "at the middle image": 10.9}, "at the start, as a mean over directions": {"by that formula": 9.46, "by the program's own solver, in r²SCAN": 9.26}}}, "series": ["The electrons' wind on dissolved Ag in conductors for wiring", "The electrons' wind on atoms that jump 2.86 Å into a vacancy of Ta"], "structures, in r²SCAN": {"crystal": {"primitive vectors, Å": [[-1.6527, 1.6527, 1.6527], [1.6527, -1.6527, 1.6527], [1.6527, 1.6527, -1.6527]], "atoms, Å": ["Ta 0 0 0"], "supercell, in primitive vectors": [[4, 0, 0], [0, 4, 0], [0, 0, 4]]}, "the jump's two sites, Å": [[0.0, 0.0, 0.0], [1.6527, 1.6527, 1.6527]], "the atom and its nearest at the start, from its first site": ["Ag 0.004 0.002 0.002", "Ta 1.676 -1.67 -1.67", "Ta -1.671 -1.671 1.672", "Ta -1.671 1.675 -1.672", "Ta 1.656 1.653 -1.729", "Ta 1.656 -1.73 1.654", "Ta -1.732 1.654 1.652", "Ta -1.713 -1.714 -1.711", "Ta 0.092 3.234 0.09", "Ta 0.092 0.094 3.234", "Ta 3.239 0.091 0.089", "Ta -0.019 -0.02 -3.324", "Ta -0.018 -3.325 -0.019", "Ta -3.326 -0.02 -0.02", "Ta 0.061 3.231 3.232", "Ta 3.231 0.063 3.233", "Ta 3.236 3.235 0.059"], "the atom and its nearest at the top, from its first site": ["Ag 0.826 0.826 0.826", "Ta 1.622 1.618 -1.758", "Ta 1.623 -1.758 1.62", "Ta 0.03 3.41 0.033", "Ta 0.031 0.035 3.411", "Ta 3.414 0.031 0.031", "Ta -1.761 1.622 1.621", "Ta -1.542 1.579 -1.544", "Ta 3.195 0.074 3.197", "Ta 0.07 3.197 3.199", "Ta 1.582 -1.544 -1.546", "Ta -1.547 -1.547 1.583", "Ta 3.2 3.199 0.07", "Ta 3.258 3.258 3.256", "Ta -1.605 -1.605 -1.603", "Ta 1.651 5.033 1.651", "Ta 0.001 -3.38 0.002", "Ta -3.381 0 0", "Ta 5.034 1.653 1.652", "Ta 1.651 1.652 5.036", "Ta 0.002 0.001 -3.383"]}, "run_times": ["r²SCAN relaxation of the perfect crystal (1 atoms): 8 s on 8 vCPUs (AMD EPYC).", "r²SCAN relaxations and nudged elastic band in the DFT code, in which at least one calculation stopped for want of memory (63 atoms): 4,578 s on 16 vCPUs (AMD EPYC).", "r²SCAN relaxations and nudged elastic band in the DFT code (63 atoms): 192 s on one H100.", "r²SCAN single points along a jump, with their models in local orbitals, in the DFT code (63 atoms): 3,484 s on 16 vCPUs (Intel Xeon Platinum 8488C).", "PBEsol stresses of the perfect crystal, for its volume, in the DFT code (1 atoms): 8 s on 8 vCPUs (AMD EPYC).", "PBEsol single points along a jump, with their models in local orbitals, in the DFT code (63 atoms): 3,105 s on 16 vCPUs (Intel Xeon Platinum 8488C).", "RPBE stresses of the perfect crystal, for its volume, in the DFT code (1 atoms): 8 s on 8 vCPUs (AMD EPYC).", "RPBE single points along a jump, with their models in local orbitals, in the DFT code (63 atoms): 1,853 s on 16 vCPUs (Intel Xeon 6975P-C).", "LAK stresses of the perfect crystal, for its volume, in the DFT code (1 atoms): 8 s on 8 vCPUs (AMD EPYC).", "LAK single points along a jump, with their models in local orbitals, in the DFT code (63 atoms): 1,468 s on 16 vCPUs (AMD EPYC 9R45).", "r²SCAN residual resistivity in the DFT code (63 atoms): 315 s on 16 vCPUs (Intel Xeon 6975P-C)."]}